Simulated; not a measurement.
{"defect": "Cl in place of O", "place": "1.9 Å from the electrode's outer plane at interface 1", "stack": "amorphous HfO₂ between Ru(0001) electrodes", "series": ["Cl in place of O, in a stack of amorphous HfO₂ between Ru(0001) electrodes, by its depth", "Impurities in place of O at interface 1, in a stack of amorphous HfO₂ between Ru(0001) electrodes, by the element", "Cl in place of O at the interface, for amorphous HfO₂ between electrodes, by the electrode"], "model": "The clean cell has 204 atoms and an area of 95 Å², with sides of 9.8 and 9.8 Å. It repeats the electrode and the oxide with no vacuum, so it's a shorted capacitor with two interfaces, whose outer planes of metal are 19.0 Å apart. The electrode is 5 atomic planes of hcp Ru(0001). It has r²SCAN's lattice. The oxide has its exact formula, with no further oxygen for the electrode. So thin a glass lies partly in layers along the electrodes. The learned potential PET-MAD melted the oxide and cooled it over 19 ps to its bulk's density, with springs that kept the electrode whole and the layers from mixing. r²SCAN took the lowest of 2 such stacks, tried 14 local disturbances on it (none of the last round lowered it by over 0.06 eV), and relaxed its atoms and period. It is one model, and a real interface has many structures. A barrier comes from a straight line through the oxide's inner potentials, extended towards the metal, though in a glass they can bend. ", "method": "Plane-wave PAW DFT, with waves that fade out about a cutoff of 510 eV and end at 561, a shifted 2×2×1 k-mesh and 0.2 eV of Gaussian smearing, extrapolated to none. The meta-GGA r²SCAN relaxed all the atoms. The screened hybrid HSE06, the meta-GGA LAK and the GGA PBEsol are single points on its structures. Each functional's last run had a search for lower electronic states, and a free spin unless a note says otherwise. A hybrid gives the oxide the widest gap of these, and is the least suited to the metal. The learned potential PET-MAD relaxed 15 starts at this site. r²SCAN relaxed 3 of the resulting forms. Before r²SCAN's lowest form was chosen, another learned potential relaxed 64 distortions of the best so far, and r²SCAN relaxed 3 of the new forms that it gave. The lattice is the clean stack's. Every formation energy includes r²SCAN's step to a 4×4×1 mesh, which is −0.03 eV. The oxide's band edges are its bulk's in the same functional, lined up by the potential at its inner atoms. A glass's lie in the tails of its bands. The cell is neutral, so any charge on the defect comes from the electrodes, whose Fermi level sets it. Every value is for this cell's 10.5 × 10¹³ defects per cm², with no correction to a lone defect. Inside the oxide that density favours smaller charges, lowers a positive defect's levels and raises a negative one's. No value has vibrations or temperature.", "known_errors": "Against 10 measured barriers for electrons, in stacks with stoichiometric interfaces, HSE06 was 1.34 eV off on average (42% of their size), mostly too low. That failed our check, as it did no better between like cases than predicting no change. Against 8 measured barriers for electrons, in stacks with oxidised interfaces, HSE06 was 0.80 eV off on average (25% of their size), mostly too low. That failed our check, as it did no better between like cases than predicting no change. A defect's shift of the barrier had the measured sign in 9 of 9 cases in HSE06, as a median over sites, though 7 of those medians were under 0.1 eV. No formation energy or size of a shift was checked. Where this model's barriers differ from a real gate's, a defect inside the oxide can take another charge there, and its energy differs by about its charge times that. In r²SCAN, doubling the cell's area (at one k-point) lowered the formation energies of charged defects inside the oxide by 0.07 to 0.21 eV in HfO₂ (four cases, averaging 3.5% of their mean size) and by 0.4 to 0.5 eV in SiO₂ (three, 23%). It moved two in amorphous Al₂O₃ by −0.1 and +0.7 eV, the second of which had rebuilt the small cell's glass, and two at an interface by up to 0.06 eV. A harder search, from other random starts, agreed within 0.02 eV in 22 of 23 sampled cases, and lowered one O vacancy in a glass by 1.4 eV (23%). Both used only PET-MAD. Further starts from another learned potential lowered 5 of 50 cases by over 0.1 eV, by a median of 0.4 eV (19%) and up to 4.8, and the method says whether this case had those. No search annealed, so a lower form can still be missed, above all in a glass.", "notes": ["In r²SCAN Hf167 has left its site, 2.7 Å from the electrode's outer plane at interface 1, for a place 2.0 Å away and 3.2 Å from the electrode's outer plane at interface 1, in the amorphous HfO₂. So the values are of the defect together with that rearrangement.", "In r²SCAN the bonding also changed over 5 Å from the defect (17 bonds), which is particular to this model, and the bands' shifts include that dipole. Atoms there moved by up to 1.2 Å, so in another cell the energy could differ by half an eV or more.", "The barrier's shift is this form's, and not the defect's in general. In r²SCAN another form, in which no atom has left its site, is 0.32 eV higher, and at this cell's density shifts it by +0.23 eV instead of +0.00.", "With a free spin HSE06 makes a false magnet of this electrode (0.26 μB on its average atom), so its values here have no spin.", "In LAK the spins of far atoms differ from the clean stack's, which adds noise to that energy."], "conventions": "A formation energy exchanges atoms with Cl₂ molecules and O₂ molecules. Edges and peaks count from the Fermi level, and the near atoms' places from the defect, with z rising through the oxide from interface 1 to 2. The barrier runs from the Fermi level to the oxide's conduction edge. The bands' shift fades towards a far electrode because the two are shorted. The barrier's shift follows that of the bands back to the nearer interface, and a positive one raises the electrode's effective work function. A peak is one in the density of Kohn–Sham states on the oxide's atoms near the defect, between −5 and +2.8 eV, and isn't a charge transition level. An orbital of both spins that lay wholly on those atoms would count as two states.", "the_site_in_the_clean_stack_in_r²SCAN": [{"atom": "O120", "bonds_angstrom": ["Hf 2.15", "Ru 2.17", "Hf 2.20", "Hf 2.20"], "bader_charge": -1.32}], "formation_energy_eV": {"HSE06": 2.52, "LAK": 3.18, "r²SCAN": 2.69, "PBEsol": 2.34}, "electron_barrier_of_the_clean_interface_eV": {"HSE06": 2.34, "LAK": 1.93, "r²SCAN": 1.87, "PBEsol": 1.6}, "shift_of_that_barrier_eV": {"HSE06": -0.01, "LAK": 0.0, "r²SCAN": 0.0, "PBEsol": -0.01}, "agreement_of_the_functionals": {"formation_energy": "the same sign in all, with a spread of 0.84 eV, or 31% of its mean size", "shift_of_the_barrier": "within 0.02 eV of zero in all, with a spread of 0.01 eV"}, "relaxed_structure": {"r²SCAN": {"bonds_angstrom": {"Cl205": {"Ru68": 2.53, "Ru67": 2.55, "Ru64": 2.6, "Hf167": 2.94, "Hf182": 3.01}}, "new_bonds_between_host_atoms_angstrom": {"Ru1–O78": 2.13, "Ru5–O166": 2.17, "Ru9–Hf118": 3.41, "Ru15–Hf82": 3.42, "Ru69–O114": 2.18, "Ru72–O183": 2.09, "Hf77–O132": 2.36, "Hf79–O84": 2.27, "O99–Hf121": 2.66, "Hf103–O122": 2.23, "O116–Hf185": 2.71, "Hf127–O166": 2.12, "Hf138–O189": 2.43, "O152–Hf193": 2.26, "O158–Hf167": 2.17, "Hf167–O168": 2.32}, "broken_bonds_angstrom": {"Ru4–O166": 3.15, "Ru7–O84": 2.83, "Ru64–Hf167": 3.96, "Ru68–O114": 2.78, "Ru69–O122": 3.53, "Ru70–O200": 3.12, "Ru71–O183": 3.26, "O78–Hf179": 3.36, "O81–Hf202": 3.32, "Hf82–O84": 3.74, "O86–Hf167": 4.98, "O97–Hf193": 2.85, "Hf108–O152": 3.32, "Hf164–O189": 3.36}, "largest_move_of_a_host_atom_angstrom": {"within 5 Å": 1.82, "beyond": 1.16}, "near_atoms_angstrom": {"Cl205": [0.0, 0.0, 0.0], "Ru68": [-1.04, -1.07, -2.05], "Ru67": [-0.31, 1.53, -2.01], "Ru64": [1.64, -0.47, -1.96], "O165": [-1.01, -1.8, 1.93], "O86": [1.85, 2.21, 0.33], "Hf167": [0.71, -2.55, 1.28], "O196": [1.56, -0.84, 2.41], "Hf182": [-2.92, 0.46, 0.58], "O111": [-1.73, 2.2, 1.18], "O114": [-0.67, -3.1, -0.18], "Hf103": [0.1, 3.31, 0.61], "O183": [-3.12, -1.52, 0.09], "O191": [0.35, 2.5, 2.62], "O147": [-2.45, 0.07, 2.7], "Ru63": [2.3, 2.19, -1.84], "Ru71": [-2.89, 0.9, -2.09]}}}, "other_minima_without_the_electronic_search": {"r²SCAN": [{"eV_higher": 0.18, "bonded_to": "three Hf and one Ru"}, {"eV_higher": 0.32, "bonded_to": "three Hf and one Ru"}]}, "electrons": {"HSE06": {"oxide_edges_nearest_the_defect_in_the_clean_stack_eV": {"valence": -3.22, "conduction": 2.34}, "those_edges_as_the_layer_of_defects_shifts_them_eV": {"valence": -3.36, "conduction": 2.2}, "peaks_that_it_adds_in_that_gap": [{"eV": -2.51, "state": "filled", "states_on_the_near_atoms": 0.4, "mostly_on": ["Cl205", "O86", "O114", "O183"]}], "bader_electrons_gained_by_the_electrode": 0.45, "bader_charges": {"Cl205": -0.63, "Ru68": 0.13, "Ru67": -0.03, "Ru64": 0.03, "Hf167": 2.65, "Hf182": 2.56}, "their_changes_from_the_clean_stack": {"Ru68": -0.04, "Ru67": -0.14, "Ru64": 0.26, "Hf167": 0.01, "Hf182": -0.06}, "shift_of_the_oxide's_bands_eV_by_distance_from_that_interface": {"4 Å": -0.14, "7 Å": -0.12, "10 Å": -0.06, "13 Å": -0.12, "15 Å": -0.18}}, "LAK": {"oxide_edges_nearest_the_defect_in_the_clean_stack_eV": {"valence": -2.66, "conduction": 1.93}, "those_edges_as_the_layer_of_defects_shifts_them_eV": {"valence": -2.76, "conduction": 1.83}, "peaks_that_it_adds_in_that_gap": "none found", "bader_electrons_gained_by_the_electrode": 0.43, "bader_charges": {"Cl205": -0.67, "Ru68": 0.13, "Ru67": -0.02, "Ru64": 0.03, "Hf167": 2.65, "Hf182": 2.55}, "their_changes_from_the_clean_stack": {"Ru68": -0.03, "Ru67": -0.14, "Ru64": 0.27, "Hf167": 0.01, "Hf182": -0.07}, "spin_on_the_near_atoms_muB": 0.04, "shift_of_the_oxide's_bands_eV_by_distance_from_that_interface": {"4 Å": -0.1, "7 Å": -0.09, "10 Å": -0.04, "13 Å": -0.1, "15 Å": -0.16}}, "r²SCAN": {"oxide_edges_nearest_the_defect_in_the_clean_stack_eV": {"valence": -2.58, "conduction": 1.87}, "those_edges_as_the_layer_of_defects_shifts_them_eV": {"valence": -2.69, "conduction": 1.76}, "peaks_that_it_adds_in_that_gap": "none found", "bader_electrons_gained_by_the_electrode": 0.42, "bader_charges": {"Cl205": -0.63, "Ru68": 0.14, "Ru67": -0.02, "Ru64": 0.03, "Hf167": 2.6, "Hf182": 2.5}, "their_changes_from_the_clean_stack": {"Ru68": -0.04, "Ru67": -0.13, "Ru64": 0.26, "Hf167": 0.01, "Hf182": -0.06}, "spin_on_the_near_atoms_muB": 0.0, "shift_of_the_oxide's_bands_eV_by_distance_from_that_interface": {"4 Å": -0.11, "7 Å": -0.09, "10 Å": -0.04, "13 Å": -0.1, "15 Å": -0.14}}, "PBEsol": {"oxide_edges_nearest_the_defect_in_the_clean_stack_eV": {"valence": -2.29, "conduction": 1.6}, "those_edges_as_the_layer_of_defects_shifts_them_eV": {"valence": -2.4, "conduction": 1.5}, "peaks_that_it_adds_in_that_gap": "none found", "bader_electrons_gained_by_the_electrode": 0.4, "bader_charges": {"Cl205": -0.58, "Ru68": 0.13, "Ru67": -0.02, "Ru64": 0.03, "Hf167": 2.48, "Hf182": 2.38}, "their_changes_from_the_clean_stack": {"Ru68": -0.04, "Ru67": -0.12, "Ru64": 0.24, "Hf167": 0.0, "Hf182": -0.06}, "spin_on_the_near_atoms_muB": 0.0, "shift_of_the_oxide's_bands_eV_by_distance_from_that_interface": {"4 Å": -0.1, "7 Å": -0.09, "10 Å": -0.04, "13 Å": -0.08, "15 Å": -0.13}}}, "run_times": ["search of the defect's forms with the learned potential PET-MAD (204 atoms): 363 s on 16 vCPUs (AMD EPYC).", "relaxation with r²SCAN, 8 runs (204 atoms): 102 to 869 s each on 16 vCPUs (AMD EPYC, Intel Xeon).", "single point with r²SCAN, 4 runs (204 atoms): 412 to 1,426 s each on 16 vCPUs (AMD EPYC, Intel Xeon).", "relaxations with a learned potential, and not DFT (204 atoms): 9 s on one shared H100.", "single point with HSE06, 3 runs (204 atoms): 66 to 1,235 s each on one H200.", "single point with LAK, 2 runs (204 atoms): 6,245 to 6,884 s each on 16 vCPUs (AMD EPYC).", "single point with PBEsol, 2 runs (204 atoms): 479 to 800 s each on 16 vCPUs (AMD EPYC, Intel Xeon)."]}